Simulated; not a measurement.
{"formula": "Ba2ZnGe2", "space_group": "C2/m", "property": "orbital make-up of the electronic states", "method": {"name": "r²SCAN, with Löwdin's projections of the states", "program": "our DFT code", "known_error": "In our tests on 61 crystals, our DFT code and VASP agreed within 0.05 eV on a centre and 1 point on a share nine times in ten, but another choice of orbitals often changes a share by 10 to 60% of itself, and typically moves a centre by 0.1 eV, or by 0.3 for an early metal's d and 0.7 for a metal's p."}, "notes": ["Our DFT code projects the states on free atoms' orbitals, made orthogonal by Löwdin's method, and our own script averages over energy, so counts and shares are approximate.", "A shell's centre is the mean energy of the middle 80% of its filled states, over all its element's atoms, and its marks are the means around their 10% and 90% points. Its count includes its share of the bonds, so a formally empty shell has one too.", "In our tests against measurement (in arXiv:1505.05245 and arXiv:2007.11150), r²SCAN put the d states of Zn and Cd 1.6 to 3.2 eV too high.", "Energies are from the Fermi level, and states are counted down to −17 eV. A shell may have gaps between its marks, so its centre is a mean and needn't be a level. Weight in a distant band can pull a mark far out, and the centre too.", "Densities of states are of both spins, and are converged to about 5%, except beside narrow peaks and in dips. Those at the Fermi level are averaged over about 0.1 eV, so beside a steep edge they take in its tail.", "The rest of the states lies in shells that aren't named, such as most elements' outer s, or in no orbital, as between the atoms. Most metals' empty p shells aren't projected on, so their neighbours' counts and shares take in part of that weight.", "The empty d shell of Ba is projected on for the shares, and not for the counts.", "The d shell of Ba is wide enough to take in part of the neighbours' states, so its weight at the Fermi level can be too high.", "These states are calculated without spin–orbit coupling, which would split Ba 5p."], "values": {"filled_shells": {"Ba 5p": {"electrons_per_atom": 6.0, "centre_eV": -14.1, "lower_mark_eV": -14.5, "upper_mark_eV": -13.5}, "Zn 3d": {"electrons_per_atom": 10.0, "centre_eV": -7.57, "lower_mark_eV": -7.9, "upper_mark_eV": -7.3}, "Ge 4s": {"electrons_per_atom": 1.7, "centre_eV": -8.21, "lower_mark_eV": -9.7, "upper_mark_eV": -5.2}, "Ge 4p": {"electrons_per_atom": 3.8, "centre_eV": -2.06, "lower_mark_eV": -6.0, "upper_mark_eV": -0.8}}, "states_at_the_fermi_level_per_eV_per_atom": 0.04, "mean_states_per_eV_per_atom_in_ranges_from_the_fermi_level": {"−1.5 to 0 eV": 0.46, "−0.3 to 0 eV": 0.044, "0 to 0.3 eV": 0.13, "0 to 1.5 eV": 0.6}, "shares_at_the_fermi_level_percent": {"Ba 5d": 42, "Ge 4p": 30, "Ge 4s": 6, "the rest": 22}, "states_at_the_fermi_level_per_eV_per_atom_of_its_element": {"Ba 5d": 0.041, "Zn 3d": 0.001, "Ge 4s": 0.006, "Ge 4p": 0.03}}, "structure": {"cell": {"a": 11.32, "b": 5.011, "c": 11.662, "beta": 120.87}, "sites": [["Ba", "4i", 0.0124, 0, 0.3306], ["Ba", "4i", 0.1911, 0, 0.1098], ["Zn", "4i", 0.2839, 0, 0.6469], ["Ge", "4i", 0.3637, 0, 0.454], ["Ge", "4i", 0.4938, 0, 0.1114]], "relaxed_in": "r²SCAN", "starting_structure": "a guess, made by putting other elements into a known structure and scaling its cell"}, "ground_state": {"method": "r²SCAN", "program": "our DFT code", "energy_above_hull_meV_per_atom": 73, "magnetic_order": "none"}, "notes_on_the_results": {"notes": ["Within 1.5 eV of the Fermi level the density of states, per eV and atom and averaged over about 0.1 eV, is highest (0.88) at −0.80 eV. It stays above half of that from −2.58 to −0.63 eV, which reaches beyond those 1.5 eV. Within 1.5 eV of the Fermi level it is lowest (0.036) at −0.05 eV."]}, "run_times": {"this_property": ["Our DFT code, r²SCAN single point with density of states, 2 runs (10 atoms, 8×8×8 k-mesh, 15×15×15 k-mesh for the density of states): 2.1 to 2.3 min each on 16 vCPUs (AMD EPYC).", "Of these, the runs added for the analysis of the shells (methods run: r²SCAN) used 33 vCPU-minutes.", "Of these, the runs added for the analysis of the Fermi level (methods run: r²SCAN) used 37 vCPU-minutes.", "A calculation may also rest on runs that weren't added for it."]}}